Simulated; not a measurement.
{"series": "Responses to fields and strains: Hf0.5Zr0.5O2 with 1 Ca on cation sites and 1 anion vacancy, in a cell of 32 formula units, as a (111) film", "what_changes": "the strain", "about": "These values are gathered from the members' own records, and the series may have further members that aren't given here. A pair of members is compared in the methods that have both. The methods disagree on it if two put it in opposite orders, each by more than any stated margin, and it's otherwise too close to tell if one is within that margin. Signs are counted likewise. A percentage is null where the mean size is within the margin. Agreement between methods doesn't show that they're right.", "quantities": [{"quantity": "the polar phase's static permittivity normal to the film", "methods_and_checks": ["DFT, for one domain at 0 K, from structures that the learned potential PET-MAD proposed. Each functional has its own relaxations. Against measurements, the static permittivity of stress-free cells in r²SCAN+rVV10 had errors of −31 to +145% (8 values) in HfO2 and its alloys and −11 to +27% (6 values) in ZrO2 and its alloys."], "members": [{"member": "-3%", "r²SCAN+rVV10": 24.7, "r²SCAN": 25.8, "PBEsol": 26.3, "LDA": 25.0}, {"member": "-2%", "r²SCAN+rVV10": 23.8, "r²SCAN": 24.6, "PBEsol": 25.2, "LDA": 23.8}, {"member": "-1%", "r²SCAN+rVV10": 23.4, "r²SCAN": 24.2, "PBEsol": 24.8, "LDA": 23.4}, {"member": "0%", "r²SCAN+rVV10": 23.4, "r²SCAN": 24.1, "PBEsol": 24.7, "LDA": 23.3}, {"member": "1%", "r²SCAN+rVV10": 23.7, "r²SCAN": 24.4, "PBEsol": 25.0, "LDA": 23.8}, {"member": "2%", "r²SCAN+rVV10": 25.0, "r²SCAN": 25.5, "PBEsol": 26.1, "LDA": 26.3}, {"member": "3%", "r²SCAN+rVV10": 26.9, "r²SCAN": 28.2, "PBEsol": 28.9, "LDA": 26.2}], "agreement": {"margin": 0.3, "all methods": {"on_each_member's_sign": {"agree": 7, "disagree": 0}, "on_each_pair's_order": {"agree": 15, "disagree": 0, "too_close_to_tell": 6}}, "r²SCAN against r²SCAN+rVV10": {"on_each_member's_sign": {"agree": 7, "disagree": 0}, "on_each_pair's_order": {"agree": 16, "disagree": 0, "too_close_to_tell": 5}, "mean_difference": 0.843, "mean_absolute_difference_as_percent_of_the_mean_size": 3.5, "mean_absolute_difference_in_changes_between_members_as_percent_of_their_mean_size": 22.4}, "PBEsol against r²SCAN+rVV10": {"on_each_member's_sign": {"agree": 7, "disagree": 0}, "on_each_pair's_order": {"agree": 16, "disagree": 0, "too_close_to_tell": 5}, "mean_difference": 1.44, "mean_absolute_difference_as_percent_of_the_mean_size": 5.9, "mean_absolute_difference_in_changes_between_members_as_percent_of_their_mean_size": 23.1}, "LDA against r²SCAN+rVV10": {"on_each_member's_sign": {"agree": 7, "disagree": 0}, "on_each_pair's_order": {"agree": 15, "disagree": 0, "too_close_to_tell": 6}, "mean_difference": 0.129, "mean_absolute_difference_as_percent_of_the_mean_size": 1.5, "mean_absolute_difference_in_changes_between_members_as_percent_of_their_mean_size": 46.9}}}, {"quantity": "the polar phase's e33, in C/m²", "methods_and_checks": ["DFT, for one domain at 0 K, from structures that the learned potential PET-MAD proposed. Each functional has its own relaxations. Signs are for an axis along the polarisation, as counted from the fluorite structure. This quantity wasn't checked against measurements in HfO2 or ZrO2."], "members": [{"member": "-3%", "r²SCAN+rVV10": -2.44, "r²SCAN": -2.08, "PBEsol": -2.29, "LDA": -2.83}, {"member": "-2%", "r²SCAN+rVV10": -1.89, "r²SCAN": -1.61, "PBEsol": -1.76, "LDA": -2.09}, {"member": "-1%", "r²SCAN+rVV10": -1.58, "r²SCAN": -1.35, "PBEsol": -1.46, "LDA": -1.72}, {"member": "0%", "r²SCAN+rVV10": -1.37, "r²SCAN": -1.2, "PBEsol": -1.28, "LDA": -1.48}, {"member": "1%", "r²SCAN+rVV10": -1.26, "r²SCAN": -1.14, "PBEsol": -1.17, "LDA": -1.31}, {"member": "2%", "r²SCAN+rVV10": -1.2, "r²SCAN": -1.18, "PBEsol": -1.14, "LDA": -1.14}, {"member": "3%", "r²SCAN+rVV10": -1.27, "r²SCAN": -1.56, "PBEsol": -1.22, "LDA": -1.09}], "agreement": {"margin": 0.015, "all methods": {"on_each_member's_sign": {"agree": 7, "disagree": 0}, "on_each_pair's_order": {"agree": 16, "disagree": 5}}, "r²SCAN against r²SCAN+rVV10": {"on_each_member's_sign": {"agree": 7, "disagree": 0}, "on_each_pair's_order": {"agree": 17, "disagree": 3, "too_close_to_tell": 1}, "mean_difference": 0.127, "mean_absolute_difference_as_percent_of_the_mean_size": 13.4, "mean_absolute_difference_in_changes_between_members_as_percent_of_their_mean_size": 48.8}, "PBEsol against r²SCAN+rVV10": {"on_each_member's_sign": {"agree": 7, "disagree": 0}, "on_each_pair's_order": {"agree": 20, "disagree": 0, "too_close_to_tell": 1}, "mean_difference": 0.0986, "mean_absolute_difference_as_percent_of_the_mean_size": 6.3, "mean_absolute_difference_in_changes_between_members_as_percent_of_their_mean_size": 8.9}, "LDA against r²SCAN+rVV10": {"on_each_member's_sign": {"agree": 7, "disagree": 0}, "on_each_pair's_order": {"agree": 19, "disagree": 1, "too_close_to_tell": 1}, "mean_difference": -0.0929, "mean_absolute_difference_as_percent_of_the_mean_size": 10.3, "mean_absolute_difference_in_changes_between_members_as_percent_of_their_mean_size": 43.9}}}, {"quantity": "the polar phase's d33 with its plane clamped, in pm/V", "methods_and_checks": ["DFT, for one domain at 0 K, from structures that the learned potential PET-MAD proposed. Each functional has its own relaxations. Signs are for an axis along the polarisation, as counted from the fluorite structure. This quantity wasn't checked against measurements in HfO2 or ZrO2."], "members": [{"member": "-3%", "r²SCAN+rVV10": -5.48, "r²SCAN": -6.04, "PBEsol": -5.61, "LDA": -5.53}, {"member": "-2%", "r²SCAN+rVV10": -3.8, "r²SCAN": -4.07, "PBEsol": -3.75, "LDA": -3.43}, {"member": "-1%", "r²SCAN+rVV10": -2.87, "r²SCAN": -3.08, "PBEsol": -2.77, "LDA": -2.44}, {"member": "0%", "r²SCAN+rVV10": -2.13, "r²SCAN": -2.35, "PBEsol": -2.02, "LDA": -1.63}, {"member": "1%", "r²SCAN+rVV10": -1.31, "r²SCAN": -1.6, "PBEsol": -1.2, "LDA": -0.59}, {"member": "2%", "r²SCAN+rVV10": 0.38, "r²SCAN": -0.23, "PBEsol": 0.38, "LDA": 2.68}, {"member": "3%", "r²SCAN+rVV10": 2.46, "r²SCAN": 2.6, "PBEsol": 3.66, "LDA": 2.54}], "agreement": {"margin": 0.05, "all methods": {"on_each_member's_sign": {"agree": 6, "disagree": 1}, "on_each_pair's_order": {"agree": 20, "disagree": 1}}, "r²SCAN against r²SCAN+rVV10": {"on_each_member's_sign": {"agree": 6, "disagree": 1}, "on_each_pair's_order": {"agree": 21, "disagree": 0}, "mean_difference": -0.289, "mean_absolute_difference_as_percent_of_the_mean_size": 12.5, "mean_absolute_difference_in_changes_between_members_as_percent_of_their_mean_size": 9.0}, "PBEsol against r²SCAN+rVV10": {"on_each_member's_sign": {"agree": 7, "disagree": 0}, "on_each_pair's_order": {"agree": 21, "disagree": 0}, "mean_difference": 0.206, "mean_absolute_difference_as_percent_of_the_mean_size": 9.2, "mean_absolute_difference_in_changes_between_members_as_percent_of_their_mean_size": 12.7}, "LDA against r²SCAN+rVV10": {"on_each_member's_sign": {"agree": 7, "disagree": 0}, "on_each_pair's_order": {"agree": 20, "disagree": 1}, "mean_difference": 0.621, "mean_absolute_difference_as_percent_of_the_mean_size": 24.1, "mean_absolute_difference_in_changes_between_members_as_percent_of_their_mean_size": 25.1}}}, {"quantity": "the tetragonal phase's static permittivity normal to the film, with its fourfold axis at about 55° to the film's normal", "methods_and_checks": ["DFT, for one domain at 0 K, from structures that the learned potential PET-MAD proposed. Each functional has its own relaxations. Against measurements, the static permittivity of stress-free cells in r²SCAN+rVV10 had errors of −31 to +145% (8 values) in HfO2 and its alloys and −11 to +27% (6 values) in ZrO2 and its alloys."], "members": [{"member": "-3%", "note": "In every method the tetragonal cell has distorted with the cell's own period, and only 4 to 11% of the Hf and Zr that could have eight bonds keep them. That can halve its permittivity.", "r²SCAN+rVV10": 18.4, "r²SCAN": 17.8, "PBEsol": 18.3, "LDA": 20.8}, {"member": "-2%", "note": "In every method the tetragonal cell has distorted with the cell's own period, and only 37 to 41% of the Hf and Zr that could have eight bonds keep them. That can halve its permittivity.", "r²SCAN+rVV10": 28.9, "r²SCAN": 30.4, "PBEsol": 29.9, "LDA": 29.0}, {"member": "-1%", "note": "In every method the tetragonal cell has distorted with the cell's own period, and only 37 to 41% of the Hf and Zr that could have eight bonds keep them. That can halve its permittivity.", "r²SCAN+rVV10": 29.4, "r²SCAN": 30.0, "PBEsol": 30.5, "LDA": 29.6}, {"member": "0%", "r²SCAN+rVV10": 69.3, "r²SCAN": 95.1, "PBEsol": 77.6, "LDA": 46.5}, {"member": "1%", "note": "In r²SCAN and PBEsol the tetragonal cell has distorted with the cell's own period, and only 70 to 77% of the Hf and Zr that could have eight bonds keep them. That can halve its permittivity. The other methods are in a less distorted form.", "r²SCAN+rVV10": 36.2, "r²SCAN": 41.6, "PBEsol": 38.4, "LDA": 35.4}, {"member": "2%", "note": "In every method the tetragonal cell has distorted with the cell's own period, and only 44 to 59% of the Hf and Zr that could have eight bonds keep them. That can halve its permittivity. The tetragonal phase's ions don't respond linearly to fields of ±1 MV/cm in r²SCAN+rVV10, so its linear values may hold only for much smaller ones.", "r²SCAN+rVV10": 30.6, "r²SCAN": 40.6, "PBEsol": 31.4, "LDA": 28.2}], "agreement": {"margin": 0.5, "all methods": {"on_each_member's_sign": {"agree": 6, "disagree": 0}, "on_each_pair's_order": {"agree": 12, "disagree": 2, "too_close_to_tell": 1}}, "r²SCAN against r²SCAN+rVV10": {"on_each_member's_sign": {"agree": 6, "disagree": 0}, "on_each_pair's_order": {"agree": 14, "disagree": 0, "too_close_to_tell": 1}, "mean_difference": 7.12, "mean_absolute_difference_as_percent_of_the_mean_size": 20.6, "mean_absolute_difference_in_changes_between_members_as_percent_of_their_mean_size": 59.1}, "PBEsol against r²SCAN+rVV10": {"on_each_member's_sign": {"agree": 6, "disagree": 0}, "on_each_pair's_order": {"agree": 14, "disagree": 0, "too_close_to_tell": 1}, "mean_difference": 2.22, "mean_absolute_difference_as_percent_of_the_mean_size": 6.3, "mean_absolute_difference_in_changes_between_members_as_percent_of_their_mean_size": 16.7}, "LDA against r²SCAN+rVV10": {"on_each_member's_sign": {"agree": 6, "disagree": 0}, "on_each_pair's_order": {"agree": 12, "disagree": 2, "too_close_to_tell": 1}, "mean_difference": -3.88, "mean_absolute_difference_as_percent_of_the_mean_size": 13.5, "mean_absolute_difference_in_changes_between_members_as_percent_of_their_mean_size": 48.5}}}, {"quantity": "the monoclinic phase's static permittivity normal to the film, with its long axis (when stress-free) at about 55° to the film's normal, its twofold axis at about 55° to the film's normal and the normal within its acute angle", "methods_and_checks": ["DFT, for one domain at 0 K, from structures that the learned potential PET-MAD proposed. Each functional has its own relaxations. Against measurements, the static permittivity of stress-free cells in r²SCAN+rVV10 had errors of −31 to +145% (8 values) in HfO2 and its alloys and −11 to +27% (6 values) in ZrO2 and its alloys."], "members": [{"member": "-1%", "note": "In every method the monoclinic cell lies 34 to 41% of the way from the pure phase to the tetragonal phase, so its permittivity can be far from an undistorted one's.", "r²SCAN+rVV10": 22.4, "r²SCAN": 21.6, "PBEsol": 22.2}, {"member": "0%", "note": "In every method the monoclinic cell lies 32 to 38% of the way from the pure phase to the tetragonal phase, so its permittivity can be far from an undistorted one's.", "r²SCAN+rVV10": 23.3, "r²SCAN": 22.2, "PBEsol": 22.7}], "agreement": {"margin": 0.2, "all methods": {"on_each_member's_sign": {"agree": 2, "disagree": 0}, "on_each_pair's_order": {"agree": 1, "disagree": 0}}, "r²SCAN against r²SCAN+rVV10": {"on_each_member's_sign": {"agree": 2, "disagree": 0}, "on_each_pair's_order": {"agree": 1, "disagree": 0}, "mean_difference": -0.95, "mean_absolute_difference_as_percent_of_the_mean_size": 4.2, "mean_absolute_difference_in_changes_between_members_as_percent_of_their_mean_size": 33.3}, "PBEsol against r²SCAN+rVV10": {"on_each_member's_sign": {"agree": 2, "disagree": 0}, "on_each_pair's_order": {"agree": 1, "disagree": 0}, "mean_difference": -0.4, "mean_absolute_difference_as_percent_of_the_mean_size": 1.8, "mean_absolute_difference_in_changes_between_members_as_percent_of_their_mean_size": 44.4}}}, {"quantity": "the monoclinic phase's static permittivity normal to the film, with its long axis (when stress-free) at about 55° to the film's normal, its twofold axis at about 55° to the film's normal and the normal within its obtuse angle", "methods_and_checks": ["DFT, for one domain at 0 K, from structures that the learned potential PET-MAD proposed. Each functional has its own relaxations. Against measurements, the static permittivity of stress-free cells in r²SCAN+rVV10 had errors of −31 to +145% (8 values) in HfO2 and its alloys and −11 to +27% (6 values) in ZrO2 and its alloys."], "members": [{"member": "1%", "r²SCAN+rVV10": 21.1, "r²SCAN": 21.4, "PBEsol": 21.8, "LDA": 20.5}, {"member": "2%", "r²SCAN+rVV10": 20.5, "r²SCAN": 20.9, "PBEsol": 21.3, "LDA": 20.1}, {"member": "3%", "r²SCAN+rVV10": 20.2, "r²SCAN": 20.6, "PBEsol": 21.1, "LDA": 19.9}], "agreement": {"margin": 0.2, "all methods": {"on_each_member's_sign": {"agree": 3, "disagree": 0}, "on_each_pair's_order": {"agree": 2, "disagree": 0, "too_close_to_tell": 1}}, "r²SCAN against r²SCAN+rVV10": {"on_each_member's_sign": {"agree": 3, "disagree": 0}, "on_each_pair's_order": {"agree": 3, "disagree": 0}, "mean_difference": 0.367, "mean_absolute_difference_as_percent_of_the_mean_size": 1.8, "mean_absolute_difference_in_changes_between_members_as_percent_of_their_mean_size": 11.1}, "PBEsol against r²SCAN+rVV10": {"on_each_member's_sign": {"agree": 3, "disagree": 0}, "on_each_pair's_order": {"agree": 2, "disagree": 0, "too_close_to_tell": 1}, "mean_difference": 0.8, "mean_absolute_difference_as_percent_of_the_mean_size": 3.9, "mean_absolute_difference_in_changes_between_members_as_percent_of_their_mean_size": 22.2}, "LDA against r²SCAN+rVV10": {"on_each_member's_sign": {"agree": 3, "disagree": 0}, "on_each_pair's_order": {"agree": 2, "disagree": 0, "too_close_to_tell": 1}, "mean_difference": -0.433, "mean_absolute_difference_as_percent_of_the_mean_size": 2.1, "mean_absolute_difference_in_changes_between_members_as_percent_of_their_mean_size": 33.3}}}]}